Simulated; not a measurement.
{"formula": "Zr6C3O2N", "space_group": "C2/m", "property": "optical response and colour of a metal", "method": {"name": "r²SCAN", "program": "dft", "known_error": "In our tests on 21 metals, its reflectance near 633 nm missed the measured one by 4 percentage points in the median, but by 19 to 28 in copper, TiN and AuAl₂, and in an earlier test by 38 in VN."}, "notes": ["The spectrum is that of independent particles, without local fields or spin–orbit coupling. The free electrons' damping isn't calculated, but taken as 0.1 eV. The transitions between bands are smeared by 0.1 eV, and their lifetimes, which would smooth peaks and dips, are left out.", "A reflectance is a flat surface's at normal incidence, and the colour is that of its mirror reflection in daylight. They and ε are means over polarisations. The film is free-standing and has that mean ε, and the sunlight is AM1.5G. The sphere is far smaller than the wavelength, and a value for a range is a mean over photon energy. The dip is the lowest clear local minimum from 390 to 750 nm, and its place is only rough.", "The lowest plasmon is taken as the first energy at which ε₁ rises through zero with an ε₂ under 2, or under 5 if that zero is sharp. The strongest peak of energy loss can lie far higher. Over 8 eV ε₁ often grazes zero, so the plasmon can be many eV wide, and another zero could have counted. Its energy hasn't been tested against measurement."], "structure": {"cell": {"a": 5.687, "b": 9.864, "c": 5.727, "beta": 109.37}, "sites": [["Zr", "4i", 0.2634, 0, 0.7599], ["Zr", "8j", 0.2497, 0.1619, 0.2346], ["C", "2a", 0, 0, 0], ["C", "4g", 0, 0.3331, 0], ["O", "4h", 0, 0.1666, 0.5], ["N", "2d", 0, 0.5, 0.5]], "relaxed_in": "r²SCAN", "starting_structure": "a calculated one from the Alexandria database"}, "values": {"unscreened_plasma_energy_of_free_electrons_eV": 4.82, "least_unscreened_plasma_energy_over_polarisations_eV": 3.7, "polarisation_of_plasmon_and_onset": "in the direction in which the crystal conducts best", "lowest_plasmon_eV": 16.23, "interband_onset_eV": null, "reflectance_percent": {"450 nm": 24, "550 nm": 65, "633 nm": 75, "650 nm": 75}, "permittivity_at_633_nm": {"ε1": -9.7, "ε2": 8.2}, "dip_in_reflectance": {"wavelength_nm": 410, "reflectance_percent": 19}, "interband_ε2": {"0.5 eV": 88, "0.75 eV": 58, "1 eV": 21, "1.25 eV": 13, "1.5 eV": 13, "2 eV": 7.1, "3 eV": 3.5, "5 eV": 6.4}, "plasmonic_quality_−ε1/ε2_at_633_nm": 1.2, "colour_CIELAB": {"L*": 83, "a*": -2, "b*": 41, "C*": 41}, "sunlight_absorbed_by_an_opaque_piece_percent": 35, "daylight_through_a_10_nm_film_percent": 56, "width_of_hyperbolic_range_eV": 0.0, "absorption_of_a_small_sphere_in_water_um2_per_um3": {"400 to 700 nm": 38, "700 to 1350 nm": 4.1}, "mean_interband_ε2_from_800_to_2500_nm": 35}, "ground_state": {"method": "r²SCAN", "program": "dft", "energy_above_hull_meV_per_atom": 14, "magnetic_order": "none"}, "notes_on_the_results": {"notes": ["The free electrons' plasma energy is 4.82 eV (5.4 along b, 5.2 perpendicular to the bc plane and 3.7 along c). The plasmon is given for light polarised in the direction in which the crystal conducts best. That polarisation's ε₁ first rises through zero at 2.71 eV, but with an ε₂ of 2.9 that is too damped to count as a plasmon. With such a loss a zero counts only if its width is under a fifth of its energy, and this one's width is 0.78 eV. The lowest zero that is sharp, or has little loss, is the plasmon at 16.23 eV.", "Up to 8 eV, the mean ε₂ of the transitions between bands has a local peak of 8.9 at 6.9 eV. For light polarised in the direction in which the crystal conducts best, the ε₂ of the transitions between bands is already over 1 at 0.3 eV, the lowest energy that is looked at, so no onset is given. A clear window, in which it stays under 1 just above the plasmon, is looked for only where the plasmon lies under 5 eV.", "At 633 nm, by axis, ε is −11 + 4.9i at 14° from a, −9.7 + 4.3i along b and −8.8 + 15i at 33° from c. Depending on the polarisation, the reflectance runs from 63 to 81%, a contrast of 18 points.", "Between 0.5 and 5 eV, a small sphere of it in water absorbs with its most prominent peak at 2.38 eV, where its cross-section for each volume is 74 μm² per μm³ and ε is −3.4 + 2.7i for the polarisation that absorbs most. The sphere's plasmon needs ε₁ near −3.5 and a small ε₂.", "From 7.33 eV to 8 eV, the highest that is looked at, ε₁ is negative for one polarisation and positive for another, and that is the widest of several such stretches. But to count as hyperbolic it has to be larger in size than ε₂ in both, and no such range is 0.05 eV wide. Within that stretch it comes nearest at 7.89 eV, where ε is −0.77 + 7.3i along b and 0.84 + 7.7i nearly perpendicular to the ab plane."]}, "run_times": {"this_property": ["r²SCAN single point with independent-particle optics (12 atoms, 448 k-points, 132 bands, k·p interpolation between the k-points): 48 s on 16 vCPUs (AMD EPYC)."]}}